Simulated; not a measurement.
{"formula": "Mg4Pt2Ag3", "space_group": "C2/m", "property": "plasma frequency and Fermi velocity", "method": {"name": "r²SCAN", "program": "The DFT code and BoltzTraP2 26.3.1", "known_error": "In our tests on 28 metals, its plasma frequencies missed the measured ones by 13% in the median and were mostly too high, most of all in the magnets Fe and FeSn, at 1.7 and 2.6 times the measured."}, "notes": ["BoltzTraP2 interpolated the bands from 1045 irreducible k-points. The sums over the Fermi surface are at 300 K, without spin–orbit coupling. The plasma frequency is Drude's, unscreened. All electrons are taken to have one mean free path λ, which isn't calculated. Correlations that make electrons heavier are left out."], "structure": {"cell": {"a": 7.897, "b": 4.461, "c": 8.578, "beta": 91.63}, "sites": [["Mg", "4i", 0.0023, 0, 0.3204], ["Mg", "4i", 0.3338, 0, 0.1099], ["Pt", "4i", 0.3317, 0, 0.7851], ["Ag", "2a", 0, 0, 0], ["Ag", "4i", 0.3337, 0, 0.444]], "relaxed_in": "r²SCAN", "starting_structure": "a calculated one from the Alexandria database"}, "values": {"plasma_frequency_eV": 6.61, "rms_fermi_velocity_1e5_m_per_s": 9.49, "resistivity_times_mean_free_path_1e-16_ohm_m2": 11.2, "lowest_plasma_frequency_eV": 6.39, "highest_plasma_frequency_eV": 6.85, "resistivity_times_mean_free_path_along_best_axis_1e-16_ohm_m2": 10.5, "resistivity_times_mean_free_path_along_worst_axis_1e-16_ohm_m2": 11.9}, "ground_state": {"method": "r²SCAN", "program": "dft", "energy_above_hull_meV_per_atom": 48, "magnetic_order": "none"}, "notes_on_the_results": {"notes": ["The plasma frequency is 6.85 eV at 4° from a, 6.59 along b and 6.39 at 4° from the normal to the ab plane, with a root mean square of 6.61. On their own k-mesh, these sums have 0.31 states per eV and atom at the Fermi level.", "The resistivity times λ is 10.5 × 10⁻¹⁶ Ω m² normal to the bc plane, 11.2 along b and 11.9 along c, with a harmonic mean of 11.2."]}, "run_times": {"this_property": ["r²SCAN single point with band energies, 5 runs (9 atoms, 324 k-points): from 10 s (bands at 368 k-points) to 17 s (bands at 320 k-points) on 16 vCPUs (AMD EPYC), summing to 71 s.", "BoltzTraP2, band interpolation and Boltzmann transport, 3 runs (9 atoms, 6 bands): from 11 s (1,045 irreducible k-points) to 13 s (148 irreducible k-points) on 4 vCPUs (AMD EPYC), summing to 36 s.", "Together these used 21 vCPU-minutes."]}}